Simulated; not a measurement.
{"formula": "YMg", "space_group": "Pm-3m", "property": "relaxed structure and ground state", "method": {"name": "vdW-DF3-opt2", "program": "VASP 6.6.1", "in_general": "The crystal is relaxed with density functional theory in VASP, a plane-wave PAW code, using vdW-DF3-opt2, a nonlocal van der Waals functional, with spin. DFT starts from a learned potential's guess (PET-MAD or PET-OMat) where that lies near the starting structure, and from the starting structure too where the guess goes far. A few collinear magnetic orders are tried wherever a moment survives, and the relaxation keeps the starting symmetry unless such an order lowers it. All this is at 0 K, for perfectly ordered crystals, without zero-point energy, spin–orbit coupling or a Hubbard U. VASP gives the energies, forces and stresses, and our own optimiser moves the atoms and the cell, with the stress corrected for the finite cutoff."}, "structure": {"cell": {"a": 3.769}, "sites": [["Y", "1a", 0, 0, 0], ["Mg", "1b", 0.5, 0.5, 0.5]], "relaxed_in": "vdW-DF3-opt2", "starting_structure": "a measured one from the Crystallography Open Database", "before_relaxation": {"space_group": "Pm-3m", "cell": {"a": 3.797}, "sites": [["Y", "1a", 0, 0, 0], ["Mg", "1b", 0.5, 0.5, 0.5]]}}, "values": {"volume_Å3_per_atom": 26.76, "density_g_per_cm3": 3.51, "formation_energy_eV_per_atom": -0.105, "band_gap_eV": 0.0, "magnetic_order": "none"}, "measured": ["Measured at an unlisted temperature: a = 3.797 Å (Zanicchi et al., Journal of the Less-Common Metals 142, L31, 1988; COD 1539461). The relaxed volume is 2.2% smaller."], "notes_on_the_results": {"notes": ["Relaxed YMg: space group Pm-3m, 2 atoms in the primitive cell, 26.76 Å³ per atom, 3.51 g/cm³", "Neighbours: Y has 8 Mg at 3.26 Å and 6 Y at 3.77 Å. Mg has 8 Y at 3.26 Å [cube]. The shortest Mg–Mg distance is 3.77 Å.", "Formation energy: −0.105 eV per atom, from hcp Y (space group P6_3/mmc) and hcp Mg (space group P6_3/mmc).", "Magnetism: no moments. No lower state came from starting with parallel spins.", "Band gap (vdW-DF3-opt2): none, so it is a metal. The density of states at the Fermi level, averaged over about 0.1 eV, is 1.47 per eV per atom."]}, "run_times": {"this_calculation": ["VASP, vdW-DF3-opt2 single point, 3 runs (2 atoms, light settings): from 12 s (5×5×5 k-mesh, spin-polarised) to 22 s (686 k-points, spin-polarised) on 16 vCPUs, summing to 46 s.", "The learned potential PET-OMat, finite-difference Hessian to precondition DFT's relaxation, 2 runs (2 atoms): 4 to 5 s each on 4 vCPUs (AMD EPYC).", "VASP, vdW-DF3-opt2 relaxation, 2 runs (2 atoms, 3 steps): 45 s (864 k-points) and 55 s (2,048 k-points) on 16 vCPUs.", "VASP, vdW-DF3-opt2 single point with band energies (2 atoms, 864 k-points, bands at 85 k-points): 27 s on 16 vCPUs (AMD EPYC).", "Together these used 47 vCPU-minutes."]}}